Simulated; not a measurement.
{"series": "Capture at the (+1/0) level of O_C in 4H-SiC, alone and with a neighbouring defect", "what_changes": "the neighbour", "about": "These values are gathered from the members' own records, and the series may have further members that aren't given here. A pair of members is compared in the methods that have both. The methods disagree on it if two put it in opposite orders, each by more than any stated margin, and it's otherwise too close to tell if one is within that margin. Signs are counted likewise. A percentage is null where the mean size is within the margin. Agreement between methods doesn't show that they're right.", "quantities": [{"quantity": "the level above the valence band, in eV", "methods_and_checks": ["DFT, in supercells of 120 to 224 sites, with the screened hybrid HSE06, r²SCAN with 1/ε∞ of exact exchange (DD-r²SCAN), the middle-range hybrid HISS and plain r²SCAN. Each has its own band edges and its own curves, along the line between the two charges' minima. A small v is a vacancy. HSE06's levels passed their lab check, missing 55 measured ones, mostly in Si, Ge and GaN, by 0.13 eV on average (10% of the gap), while HISS's and r²SCAN's failed it. HSE06's differences within a host missed by 0.14 eV, nearly their own mean size, its only three in oxides were about 0.4 eV too shallow, and no gate oxide or silicon nitride was checked."], "members": [{"member": "O_C", "note": "It lies on the quasi-cubic site of C. Its own record has further notes.", "HSE06": 2.3, "DD-r²SCAN": 2.48, "HISS": 2.68, "r²SCAN": 1.95}, {"member": "O_C–v_C", "note": "It lies on the hexagonal site of C and the quasi-cubic site of C.", "HSE06": 1.69, "DD-r²SCAN": 1.85, "HISS": 2.03, "r²SCAN": 1.32}, {"member": "O_C–v_Si", "note": "It lies on the hexagonal site of C and the quasi-cubic site of Si. Its own record has further notes.", "HSE06": 1.03, "DD-r²SCAN": 1.24, "HISS": 1.52, "r²SCAN": 0.62}, {"member": "O_C–H_i", "note": "It lies on the quasi-cubic site of C. Its own record has further notes.", "HSE06": 2.9, "DD-r²SCAN": 3.0, "HISS": 3.23, "r²SCAN": 2.45}, {"member": "B_C–O_C", "note": "It lies on the hexagonal site of C and the quasi-cubic site of C. Its own record has further notes.", "HSE06": 2.48, "DD-r²SCAN": 2.57, "HISS": 2.81, "r²SCAN": 2.05}, {"member": "B_Si–O_C", "note": "It lies on the hexagonal site of C and the quasi-cubic site of Si.", "HSE06": 2.86, "DD-r²SCAN": 3.0, "HISS": 3.3}, {"member": "C_Si–O_C", "note": "It lies on the hexagonal site of C and the quasi-cubic site of Si.", "HSE06": 2.53, "DD-r²SCAN": 2.77, "HISS": 2.98, "r²SCAN": 2.16}, {"member": "N_C–O_C", "note": "It lies on the hexagonal site of C and the quasi-cubic site of C. 0 is never the stable charge. Its own record has further notes.", "HSE06": 2.92, "DD-r²SCAN": 3.0, "HISS": 3.25, "r²SCAN": 2.46}, {"member": "O_C–O_C", "note": "It lies on the hexagonal site of C and the hexagonal site of C. +1 is never the stable charge. Its own record has further notes. In O_C–O_C(+1), O has left its site. In O_C–O_C(0), O has left its site.", "HSE06": 2.19, "DD-r²SCAN": 2.41, "HISS": 2.63, "r²SCAN": 1.83}, {"member": "O_C–F_i", "note": "It lies on the quasi-cubic site of C.", "HSE06": 2.88, "DD-r²SCAN": 3.02, "HISS": 3.32, "r²SCAN": 2.4}, {"member": "Mg_Si–O_C", "note": "It lies on the hexagonal site of C and the quasi-cubic site of Si.", "HSE06": 0.31, "r²SCAN": 0.06}, {"member": "Al_Si–O_C", "note": "It lies on the hexagonal site of C and the quasi-cubic site of Si. Its own record has further notes.", "HSE06": 2.63, "DD-r²SCAN": 2.71, "HISS": 2.96, "r²SCAN": 2.19}, {"member": "O_C–Sc_Si", "note": "It lies on the hexagonal site of C and the quasi-cubic site of Si. Its own record has further notes.", "HSE06": 2.5, "DD-r²SCAN": 2.57, "HISS": 2.78, "r²SCAN": 2.07}, {"member": "O_C–Ti_Si", "note": "It lies on the hexagonal site of C and the quasi-cubic site of Si. Its own record has further notes.", "HSE06": 2.3, "DD-r²SCAN": 2.41, "HISS": 2.9, "r²SCAN": 1.71}, {"member": "Ga_Si–O_C", "note": "It lies on the hexagonal site of Si and the quasi-cubic site of C. Its own record has further notes.", "HSE06": 2.73, "DD-r²SCAN": 2.84, "HISS": 3.11, "r²SCAN": 2.28}, {"member": "Ge_Si–O_C", "note": "It lies on the hexagonal site of Si and the quasi-cubic site of C. Its own record has further notes.", "HSE06": 2.17, "DD-r²SCAN": 2.33, "HISS": 2.55, "r²SCAN": 1.78}]}, {"quantity": "the mean of the two charges' relaxation energies, in eV", "methods_and_checks": ["DFT, in supercells of 120 to 224 sites, with the screened hybrid HSE06, r²SCAN with 1/ε∞ of exact exchange (DD-r²SCAN), the middle-range hybrid HISS and plain r²SCAN. Each has its own band edges and its own curves, along the line between the two charges' minima. A small v is a vacancy. These missed their lab check: 20 in HSE06, mostly in GaN, were too large by 0.17 eV on average (53% of their mean), as an offset and not a factor, though changes within a host were good to 28%."], "members": [{"member": "O_C", "note": "It lies on the quasi-cubic site of C. Its own record has further notes.", "HSE06": 0.96, "DD-r²SCAN": 1.01, "HISS": 1.13, "r²SCAN": 0.88}, {"member": "O_C–v_C", "note": "It lies on the hexagonal site of C and the quasi-cubic site of C.", "HSE06": 0.5, "DD-r²SCAN": 0.53, "HISS": 0.58, "r²SCAN": 0.48}, {"member": "O_C–v_Si", "note": "It lies on the hexagonal site of C and the quasi-cubic site of Si. Its own record has further notes.", "DD-r²SCAN": 0.28, "HISS": 0.34, "r²SCAN": 0.24}, {"member": "O_C–H_i", "note": "It lies on the quasi-cubic site of C. Its own record has further notes. HSE06's and r²SCAN's rest on an extended curve.", "HSE06": 0.45, "DD-r²SCAN": 0.47, "HISS": 0.52, "r²SCAN": 0.35}, {"member": "B_C–O_C", "note": "It lies on the hexagonal site of C and the quasi-cubic site of C. Its own record has further notes.", "HSE06": 0.6, "DD-r²SCAN": 0.7}, {"member": "B_Si–O_C", "note": "It lies on the hexagonal site of C and the quasi-cubic site of Si.", "HSE06": 0.24, "DD-r²SCAN": 0.32, "r²SCAN": 0.24}, {"member": "C_Si–O_C", "note": "It lies on the hexagonal site of C and the quasi-cubic site of Si.", "HSE06": 0.48, "HISS": 0.62, "r²SCAN": 0.43}, {"member": "N_C–O_C", "note": "It lies on the hexagonal site of C and the quasi-cubic site of C. 0 is never the stable charge. Its own record has further notes. HSE06's, DD-r²SCAN's, HISS's and r²SCAN's rest on an extended curve."}, {"member": "O_C–O_C", "note": "It lies on the hexagonal site of C and the hexagonal site of C. +1 is never the stable charge. Its own record has further notes. In O_C–O_C(+1), O has left its site. In O_C–O_C(0), O has left its site.", "HISS": 0.58, "r²SCAN": 0.51}, {"member": "O_C–F_i", "note": "It lies on the quasi-cubic site of C. r²SCAN's rests on an extended curve.", "HSE06": 0.34, "DD-r²SCAN": 0.51, "HISS": 0.54, "r²SCAN": 0.35}, {"member": "Mg_Si–O_C", "note": "It lies on the hexagonal site of C and the quasi-cubic site of Si.", "HSE06": 0.36, "DD-r²SCAN": 0.38, "HISS": 0.48, "r²SCAN": 0.24}, {"member": "Al_Si–O_C", "note": "It lies on the hexagonal site of C and the quasi-cubic site of Si. Its own record has further notes.", "HISS": 0.83}, {"member": "O_C–Sc_Si", "note": "It lies on the hexagonal site of C and the quasi-cubic site of Si. Its own record has further notes. HSE06's, DD-r²SCAN's, HISS's and r²SCAN's rest on an extended curve."}, {"member": "O_C–Ti_Si", "note": "It lies on the hexagonal site of C and the quasi-cubic site of Si. Its own record has further notes.", "DD-r²SCAN": 1.24, "r²SCAN": 1.0}, {"member": "Ga_Si–O_C", "note": "It lies on the hexagonal site of Si and the quasi-cubic site of C. Its own record has further notes.", "HSE06": 0.44, "HISS": 0.63, "r²SCAN": 0.42}, {"member": "Ge_Si–O_C", "note": "It lies on the hexagonal site of Si and the quasi-cubic site of C. Its own record has further notes.", "HSE06": 0.93, "DD-r²SCAN": 0.97, "HISS": 1.08, "r²SCAN": 0.86}]}, {"quantity": "the classical barrier to capturing an electron, in eV, where the level is in the gap and the curves give one under 2.5", "methods_and_checks": ["DFT, in supercells of 120 to 224 sites, with the screened hybrid HSE06, r²SCAN with 1/ε∞ of exact exchange (DD-r²SCAN), the middle-range hybrid HISS and plain r²SCAN. Each has its own band edges and its own curves, along the line between the two charges' minima. A small v is a vacancy. These missed their lab check: half of 16 in HSE06 were 0.12 to 2.3 eV where the measured activation energy is under 0.09, so a high one doesn't show that the real capture is slow."], "members": [{"member": "O_C", "note": "It lies on the quasi-cubic site of C. Its own record has further notes. HSE06's is not found, as the level stops moving."}, {"member": "O_C–v_C", "note": "It lies on the hexagonal site of C and the quasi-cubic site of C. r²SCAN's rests on an extended curve."}, {"member": "O_C–v_Si", "note": "It lies on the hexagonal site of C and the quasi-cubic site of Si. Its own record has further notes. HSE06's is over 2.5."}, {"member": "O_C–H_i", "note": "It lies on the quasi-cubic site of C. Its own record has further notes. HSE06's, DD-r²SCAN's, HISS's and r²SCAN's rest on an extended curve.", "HSE06": 0.03, "DD-r²SCAN": 0.0, "HISS": 0.0, "r²SCAN": 0.02}, {"member": "B_C–O_C", "note": "It lies on the hexagonal site of C and the quasi-cubic site of C. Its own record has further notes. In HSE06 and r²SCAN the carrier moves to other atoms on the way to the conduction band, and the curves follow it.", "r²SCAN": 0.03}, {"member": "B_Si–O_C", "note": "It lies on the hexagonal site of C and the quasi-cubic site of Si. HSE06's, HISS's and r²SCAN's rest on an extended curve.", "HSE06": 0.01, "HISS": 0.02, "r²SCAN": 0.0}, {"member": "C_Si–O_C", "note": "It lies on the hexagonal site of C and the quasi-cubic site of Si.", "r²SCAN": 0.04}, {"member": "N_C–O_C", "note": "It lies on the hexagonal site of C and the quasi-cubic site of C. 0 is never the stable charge. Its own record has further notes. HSE06's, DD-r²SCAN's, HISS's and r²SCAN's rest on an extended curve.", "DD-r²SCAN": 0.09}, {"member": "O_C–O_C", "note": "It lies on the hexagonal site of C and the hexagonal site of C. +1 is never the stable charge. Its own record has further notes. In O_C–O_C(+1), O has left its site. In O_C–O_C(0), O has left its site. DD-r²SCAN's rests on an extended curve.", "r²SCAN": 0.07}, {"member": "O_C–F_i", "note": "It lies on the quasi-cubic site of C. HSE06's, DD-r²SCAN's, HISS's and r²SCAN's rest on an extended curve.", "HSE06": 0.01, "DD-r²SCAN": 0.08, "HISS": 0.01, "r²SCAN": 0.0}, {"member": "Mg_Si–O_C", "note": "It lies on the hexagonal site of C and the quasi-cubic site of Si. HSE06's is over 2.5."}, {"member": "Al_Si–O_C", "note": "It lies on the hexagonal site of C and the quasi-cubic site of Si. Its own record has further notes. HISS's rests on an extended curve. In HSE06 and DD-r²SCAN the carrier moves to other atoms on the way to the conduction band, and the curves follow it.", "HSE06": 0.01, "DD-r²SCAN": 0.08, "HISS": 0.01, "r²SCAN": 0.0}, {"member": "O_C–Sc_Si", "note": "It lies on the hexagonal site of C and the quasi-cubic site of Si. Its own record has further notes. HSE06's, DD-r²SCAN's, HISS's and r²SCAN's rest on an extended curve.", "HSE06": 0.03, "DD-r²SCAN": 0.01, "HISS": 0.03, "r²SCAN": 0.04}, {"member": "O_C–Ti_Si", "note": "It lies on the hexagonal site of C and the quasi-cubic site of Si. Its own record has further notes.", "HISS": 0.31, "r²SCAN": 0.09}, {"member": "Ga_Si–O_C", "note": "It lies on the hexagonal site of Si and the quasi-cubic site of C. Its own record has further notes.", "r²SCAN": 0.05}, {"member": "Ge_Si–O_C", "note": "It lies on the hexagonal site of Si and the quasi-cubic site of C. Its own record has further notes. HSE06's is not found, as the level stops moving."}]}, {"quantity": "the classical barrier to capturing a hole, in eV, where the level is in the gap and the curves give one under 2.5", "methods_and_checks": ["DFT, in supercells of 120 to 224 sites, with the screened hybrid HSE06, r²SCAN with 1/ε∞ of exact exchange (DD-r²SCAN), the middle-range hybrid HISS and plain r²SCAN. Each has its own band edges and its own curves, along the line between the two charges' minima. A small v is a vacancy. These missed their lab check: half of 16 in HSE06 were 0.12 to 2.3 eV where the measured activation energy is under 0.09, so a high one doesn't show that the real capture is slow."], "members": [{"member": "O_C", "note": "It lies on the quasi-cubic site of C. Its own record has further notes. r²SCAN's rests on an extended curve.", "r²SCAN": 0.08}, {"member": "O_C–v_C", "note": "It lies on the hexagonal site of C and the quasi-cubic site of C. HSE06's, DD-r²SCAN's, HISS's and r²SCAN's rest on an extended curve."}, {"member": "O_C–v_Si", "note": "It lies on the hexagonal site of C and the quasi-cubic site of Si. Its own record has further notes."}, {"member": "O_C–H_i", "note": "It lies on the quasi-cubic site of C. Its own record has further notes. HSE06's is over 2.5."}, {"member": "B_C–O_C", "note": "It lies on the hexagonal site of C and the quasi-cubic site of C. Its own record has further notes. HSE06's is over 2.5."}, {"member": "B_Si–O_C", "note": "It lies on the hexagonal site of C and the quasi-cubic site of Si. HSE06's is over 2.5. r²SCAN's rests on an extended curve."}, {"member": "C_Si–O_C", "note": "It lies on the hexagonal site of C and the quasi-cubic site of Si. HSE06's and DD-r²SCAN's rest on an extended curve."}, {"member": "N_C–O_C", "note": "It lies on the hexagonal site of C and the quasi-cubic site of C. 0 is never the stable charge. Its own record has further notes. HSE06's is not found, as the level stops moving."}, {"member": "O_C–O_C", "note": "It lies on the hexagonal site of C and the hexagonal site of C. +1 is never the stable charge. Its own record has further notes. In O_C–O_C(+1), O has left its site. In O_C–O_C(0), O has left its site."}, {"member": "O_C–F_i", "note": "It lies on the quasi-cubic site of C. HSE06's is over 2.5."}, {"member": "Mg_Si–O_C", "note": "It lies on the hexagonal site of C and the quasi-cubic site of Si. DD-r²SCAN's and HISS's rest on an extended curve.", "HSE06": 0.0, "DD-r²SCAN": 0.02, "HISS": 0.01, "r²SCAN": 0.03}, {"member": "Al_Si–O_C", "note": "It lies on the hexagonal site of C and the quasi-cubic site of Si. Its own record has further notes. HSE06's is over 2.5."}, {"member": "O_C–Sc_Si", "note": "It lies on the hexagonal site of C and the quasi-cubic site of Si. Its own record has further notes."}, {"member": "O_C–Ti_Si", "note": "It lies on the hexagonal site of C and the quasi-cubic site of Si. Its own record has further notes.", "HSE06": 0.97, "HISS": 1.34}, {"member": "Ga_Si–O_C", "note": "It lies on the hexagonal site of Si and the quasi-cubic site of C. Its own record has further notes. HSE06's is over 2.5."}, {"member": "Ge_Si–O_C", "note": "It lies on the hexagonal site of Si and the quasi-cubic site of C. Its own record has further notes. HSE06's, DD-r²SCAN's and r²SCAN's rest on an extended curve.", "r²SCAN": 0.06}]}]}